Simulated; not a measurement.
{"formula": "NiPtGa6", "space_group": "C2/m", "property": "orbital make-up of the electronic states", "method": {"name": "r²SCAN, with Löwdin's projections of the states", "program": "our DFT code", "known_error": "In our tests on 61 crystals, our DFT code and VASP agreed within 0.05 eV on a centre and 1 point on a share nine times in ten, but another choice of orbitals often changes a share by 10 to 60% of itself, and typically moves a centre by 0.1 eV, or by 0.3 for an early metal's d and 0.7 for a metal's p."}, "notes": ["Our DFT code projects the states on free atoms' orbitals, made orthogonal by Löwdin's method, and our own script averages over energy, so counts and shares are approximate.", "A shell's centre is the mean energy of the middle 80% of its filled states, over all its element's atoms, and its marks are the means around their 10% and 90% points. Its count includes its share of the bonds, so a formally empty shell has one too.", "Energies are from the Fermi level, and states are counted down to −12 eV, or −17 for Ga 4s and Ga 4p. A shell may have gaps between its marks, so its centre is a mean and needn't be a level. Weight in a distant band can pull a mark far out, and the centre too.", "Densities of states are of both spins, and are converged to about 5%, except beside narrow peaks and in dips. Those at the Fermi level are averaged over about 0.1 eV, so beside a steep edge they take in its tail.", "The rest of the states lies in shells that aren't named, such as most elements' outer s, or in no orbital, as between the atoms. Most metals' empty p shells aren't projected on, so their neighbours' counts and shares take in part of that weight.", "These states are calculated without spin–orbit coupling, which would split Pt 5d."], "values": {"filled_shells": {"Ni 3d": {"electrons_per_atom": 8.9, "centre_eV": -2.42, "lower_mark_eV": -3.8, "upper_mark_eV": -1.1}, "Pt 5d": {"electrons_per_atom": 8.9, "centre_eV": -4.2, "lower_mark_eV": -6.2, "upper_mark_eV": -2.2}, "Ga 4s": {"electrons_per_atom": 1.1, "centre_eV": -6.58, "lower_mark_eV": -9.9, "upper_mark_eV": -2.2}, "Ga 4p": {"electrons_per_atom": 2.0, "centre_eV": -3.78, "lower_mark_eV": -8.6, "upper_mark_eV": -0.6}}, "states_at_the_fermi_level_per_eV_per_atom": 0.35, "mean_states_per_eV_per_atom_in_ranges_from_the_fermi_level": {"−1.5 to 0 eV": 0.48, "−0.3 to 0 eV": 0.38, "0 to 0.3 eV": 0.31, "0 to 1.5 eV": 0.32}, "shares_at_the_fermi_level_percent": {"Ga 4p": 63, "Ni 3d": 14, "Ga 4s": 12, "Pt 5d": 7, "the rest": 4}, "states_at_the_fermi_level_per_eV_per_atom_of_its_element": {"Ni 3d": 0.39, "Pt 5d": 0.21, "Ga 4s": 0.055, "Ga 4p": 0.29}}, "structure": {"cell": {"a": 12.104, "b": 3.988, "c": 7.007, "beta": 126.41}, "sites": [["Ni", "2a", 0, 0, 0], ["Pt", "2d", 0, 0.5, 0.5], ["Ga", "4i", 0.098, 0, 0.7842], ["Ga", "4i", 0.2436, 0, 0.2675], ["Ga", "4i", 0.4084, 0, 0.7522]], "relaxed_in": "r²SCAN", "starting_structure": "a calculated one from the Alexandria database"}, "ground_state": {"method": "r²SCAN", "program": "our DFT code", "energy_above_hull_meV_per_atom": 82, "magnetic_order": "none"}, "notes_on_the_results": {"notes": ["Within 1.5 eV of the Fermi level the density of states, per eV and atom and averaged over about 0.1 eV, is highest (0.56) at −0.85 eV. Within 1.5 eV of the Fermi level it is lowest (0.28) at +0.50 eV."]}, "run_times": {"this_property": ["Our DFT code, r²SCAN single point with density of states (8 atoms, 10×10×10 k-mesh, 19×19×19 k-mesh for the density of states): 86 s on 16 vCPUs (AMD EPYC)."]}}